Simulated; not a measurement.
{"formula": "Y4RhGa12", "space_group": "Im-3m", "property": "electric field gradients and quadrupole couplings", "method": {"name": "r²SCAN", "program": "dft", "known_error": "In our tests on 74 crystals, 83 quadrupole couplings of various elements lay typically 10% from the measured ones, and within 25% four times in five, though small ones can be far off."}, "notes": ["The gradients are for atoms at rest. Vzz is the tensor's principal value of largest size. A coupling is the size of eQVzz/h, for the isotope's tabulated quadrupole moment Q (Stone, IAEA, INDC(NDS)-0833, 2021). A site's number counts its element's sites in the structure's order."], "caution": "Some of these results are doubtful; see the notes after them.", "structure": {"cell": {"a": 8.561}, "sites": [["Y", "8c", 0.25, 0.25, 0.25], ["Rh", "2a", 0, 0, 0], ["Ga", "12d", 0.25, 0, 0.5], ["Ga", "12e", 0.2925, 0, 0]], "relaxed_in": "r²SCAN", "starting_structure": "a calculated one from the Alexandria database"}, "values": {"sites": {"Y": {"Vzz_1e21_V_per_m2": 3.63, "asymmetry": 0.0}, "Rh": {"Vzz_1e21_V_per_m2": 0.0}, "Ga1": {"Vzz_1e21_V_per_m2": 6.4, "asymmetry": 0.0, "Vzz_axis": "along ⟨100⟩", "isotope": "69Ga", "quadrupole_coupling_size_MHz": 26.5, "highest_NQR_line_MHz": 13.2}, "Ga2": {"Vzz_1e21_V_per_m2": -2.14, "asymmetry": 0.0, "Vzz_axis": "along ⟨100⟩ (towards a neighbouring Rh)", "isotope": "69Ga", "quadrupole_coupling_size_MHz": 8.83, "highest_NQR_line_MHz": 4.42}}}, "ground_state": {"method": "r²SCAN", "program": "dft", "energy_above_hull_meV_per_atom": 14, "magnetic_order": "none"}, "notes_on_the_results": {"notes": ["By Löwdin's projections, Ga1's p orbital along the axis of Vzz holds 0.59 electrons, and the two across it 0.75 each on average; Ga2's p orbital along the axis of Vzz holds 0.71 electrons, and the two across it 0.71 each on average. These counts move charge from anions to cations, so they compare only between sites with like neighbours, and to about 0.03 electron. In our tests an imbalance of under 0.2 electron followed the gradient poorly.", "At Y, a coarser mesh of k-points may change the gradient by up to a quarter, or by 0.04 × 10²¹ V/m² where it is small."]}, "run_times": {"this_property": ["r²SCAN single point with electric field gradients (17 atoms, 9×9×9 k-mesh): 9 s on 16 vCPUs (AMD EPYC).", "r²SCAN single point with electric field gradients (17 atoms, 7×7×7 k-mesh): 23 s on 4 vCPUs (AMD EPYC).", "r²SCAN single point (17 atoms, 7×7×7 k-mesh): 25 s on 4 vCPUs (AMD EPYC).", "Together these used 5.6 vCPU-minutes."]}}